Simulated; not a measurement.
{"step": "Rh(PF3)* → Rh* + PF3*", "covered_by": "P*, 6 in the cell, or 6.0 a nm²", "face": "Rh(111)", "about": "Part of a network of reactions for the thermal atomic layer deposition of Rh on itself. The slab was cut from the crystal at rev-vdW-DF2's lattice (a = 3.811 Å), and is 6.6 Å thick, with its lowest 50% of atoms held. In rev-vdW-DF2's tests of this slab with Cl, CO and an adatom, a finer k-mesh than the energies' moved an energy of adsorption by up to 0.01 eV (0.6%), a wider cell (where the site was the same) by 0.04 eV (2.1%), and more held layers by 0.06 eV (3.0%), where the percentages are of those energies' mean size. The clean slab has no moment in rev-vdW-DF2, but r²SCAN+rVV10 has a magnetic state that is 3 meV an atom lower, which isn't used.", "method": "Plane-wave PAW DFT in our DFT code. rev-vdW-DF2 made the structures and vibrations, from starts that learned potentials proposed, and r²SCAN+rVV10, optB88-vdW and RPBE are single points on those structures. optB88-vdW is close kin to rev-vdW-DF2, so their agreement shows little. RPBE has no dispersion, so it binds large fragments too weakly, to the slab and to each other. A star marks what is adsorbed. Energies are electronic, with no zero-point energy unless they say so. PET-MAD ran with D3 dispersion. The slab is Rh64, with its lowest 32 atoms held, in a cell of 1.01 nm² by 25 Å, with a dipole correction. Its k-mesh is 2×2 shifted for structures and 3×3 shifted for energies, which are extrapolated from a Gaussian smearing of 0.2 eV. Each energy had a search for lower electronic states. rev-vdW-DF2's also tested for a magnet, and the other methods have spin only where it found one. In a bond or a structure the slab's atoms are marked (s) and the layer's (l), and z is from the slab's highest atom under the layer alone. Atoms count as bonded within 1.22 times the sum of their covalent radii plus 0.1 Å, and hollows of different stacking aren't told apart. Wavenumbers are with the slab held still, so by the reduced mass the stretch of a bond to one of its atoms is too low, by up to about half where that atom is much the lighter. The layer is held still too, so the stretch of a heavy atom's bond to one of its light atoms can be several times too low. The layer serves as the surface. Its atoms stay near their places in the lowest arrangement found in which all touch the slab, and none of the slab's moves by over about 1.8 Å. Each energy is taken against that layer alone. Whatever the equation names is added to the whole layer. Whether such a layer would form, or last at a process's temperature, isn't tested here. Each reactant and product is at its lowest found, in a cell of its own with the whole layer.", "the_layer_alone_in_rev-vdW-DF2": {"copies_by_their_bonds": {"P to 3 Rh": 6}}, "search": "The learned potential PET-MAD began 18 scans and 40 guesses with the bonds half made, and refined the lowest. DFT tried 4 of its lowest paths, and a lower one may exist. Moves between sites are taken to be faster than the step.", "known_errors": ["Against 15 barriers of small molecules on Ru, Rh, Ir and NiAl, derived from measurements (three are those of functionals that match molecular beams, one of them RPBE), the mean absolute error was 0.41 eV (46% of the mean size) in rev-vdW-DF2, 0.50 (55%) in r²SCAN+rVV10, 0.35 (39%) in optB88-vdW and 0.16 (18%) in RPBE. On average rev-vdW-DF2 put the 7 from the gas 0.56 eV (77%) too low, the 5 splittings on the surface 0.29 eV (31%) too low and the 3 recombinations 0.28 eV (22%) too high. In rev-vdW-DF2, 29 differences between them of over 0.2 eV (0.87 on average) were 58% off, and 86% had the right sign. So rev-vdW-DF2 missed our pass mark (0.2 eV and 25%, with differences under 50% off and 85% right in sign). RPBE met it. Trends between faces are barely tested. No measured case had a halogen, a precursor or a large ligand, or was on Mo or a silicide.", "In all 26 whole reactions that were checked against tabulated enthalpies (of metal halides, carbonyls and RuO₄), all four methods put the way from the gaseous precursor to the film too far uphill, by a mean 1.6 to 1.9 eV a molecule (47% to 57% of the mean size). Their spread doesn't show this error, and how it's shared among the steps is unknown.", "That check is of clean faces. Among spectators only two values were checked, water's binding among O on Ru and CO's barrier to burning among O on Rh (with 0.44 of a layer, against the measured 0.5), and the mean absolute error was 0.18 eV (20% of the mean size) in rev-vdW-DF2, 0.33 (37%) in r²SCAN+rVV10, 0.18 (21%) in optB88-vdW and 0.27 (30%) in RPBE. These are too few for a pass.", "A lower arrangement may exist. A fragment that is no step's reactant has seldom had such a start.", "Of 161 random states and tops on covered faces, a search twice as long from another seed found one lower by over 0.1 eV for 29 (18%), by 1.12 eV at most, and only a higher one for 25. It found one for 1 of the 2 that had none.", "In 14 random cases with no spin in the narrower cells, VASP's r²SCAN+rVV10 gave the saddles' heights over their two ends within 0.008 eV of this program's on average (1.0% of their mean size), and 0.04 eV at worst."], "outcome": "The top is a saddle that was converged on DFT's forces, with a negative curvature along its mode. DFT relaxations from its two sides gave the structures before and after it. Those could stop at 0.05 eV/Å, so either may be a shelf and no true minimum.", "top_above_the_reactants_eV": {"covered": {"rev-vdW-DF2": 0.84, "r²SCAN+rVV10": 0.71, "optB88-vdW": 0.8, "RPBE": 1.35, "range": "0.64 eV, 69% of their mean size (0.13 eV without RPBE)"}}, "top_above_the_products_eV": {"covered": {"rev-vdW-DF2": 0.91, "r²SCAN+rVV10": 0.87, "optB88-vdW": 0.89, "RPBE": 0.91, "range": "0.04 eV, 4% of their mean size (0.04 eV without RPBE)"}, "clean": {"rev-vdW-DF2": 0.23, "r²SCAN+rVV10": 0.22, "optB88-vdW": 0.22, "RPBE": 0.25}}, "reaction_energy_eV": {"covered": {"rev-vdW-DF2": -0.07, "r²SCAN+rVV10": -0.16, "optB88-vdW": -0.1, "RPBE": 0.44, "range": "0.60 eV, 312% of their mean size (0.09 eV without RPBE)", "signs": "differ, but only by RPBE's"}}, "rise_of_the_top_from_the_clean_face_eV": {"rev-vdW-DF2": -0.49, "r²SCAN+rVV10": -0.6, "optB88-vdW": -0.41, "RPBE": -0.22, "range": "0.38 eV, 88% of their mean size (0.19 eV without RPBE)", "signs": "agree"}, "rates": {"about": "By transition-state theory, at kT/h over the highest in free energy of the top and the two sides, with no tunnelling, diffusion or count of equivalent paths. Where two fragments meet, a constant is per site, and is to be multiplied by both coverages. The adsorbate's atoms vibrate harmonically on a rigid slab, with imaginary modes and those under 50 cm⁻¹ raised to that, which understates the entropy of what is loosely bound. They leave out the layer's own vibrations and the entropy of its arrangements.", "°C": [200, 300, 400], "forward": {"rev-vdW-DF2_zero_point_change_to_the_top_eV": -0.01, "rev-vdW-DF2_prefactor_over_the_top_at_300_°C_per_s": "9.4e+11", "log10_rate_constant_per_s": {"rev-vdW-DF2": [3.1, 4.7, 5.8], "r²SCAN+rVV10": [4.5, 5.8, 6.8], "optB88-vdW": [3.6, 5.1, 6.1], "RPBE": [-2.3, 0.2, 1.9], "range": [6.8, 5.6, 4.9], "range_without_RPBE": [1.4, 1.1, 1.0]}}, "backward": {"rev-vdW-DF2_zero_point_change_to_the_top_eV": -0.01, "rev-vdW-DF2_prefactor_over_the_top_at_300_°C_per_s": "3.2e+12", "log10_rate_constant_per_s": {"rev-vdW-DF2": [2.9, 4.6, 5.8], "r²SCAN+rVV10": [3.4, 5.0, 6.1], "optB88-vdW": [3.1, 4.8, 5.9], "RPBE": [2.9, 4.6, 5.8], "range": [0.5, 0.4, 0.3], "range_without_RPBE": [0.5, 0.4, 0.3]}}}, "in_rev-vdW-DF2": {"apart": {"Rh(PF3)*": "Rh to 3 P and 3 Rh", "Rh*": "Rh to 3 P and 3 Rh", "PF3*": "P to 1 Rh"}, "along_the_path": {"before": {"eV_against_the_top_on_the_structures_mesh": -0.17, "parting_Rh1–P3_Å": 2.58, "bonded": "Rh to 2 P and 3 Rh; P to 1 Rh"}, "top": {"eV_against_the_top_on_the_structures_mesh": 0.0, "parting_Rh1–P3_Å": 3.4, "bonded": "Rh to 2 P and 2 Rh; P to 1 Rh"}, "after": {"eV_against_the_top_on_the_structures_mesh": -0.8, "parting_Rh1–P3_Å": 4.58, "bonded": "Rh to 3 P and 3 Rh; P to 1 Rh"}}, "at_the_top": {"bonds_to_the_slab_Å": {"Rh1–P(l)": [2.19, 2.23], "Rh1–Rh(s)": [2.75, 2.91], "P3–Rh(s)": [2.17]}, "own_bonds_Å": {"F2–P3": 1.59, "P3–F4": 1.59, "P3–F5": 1.58}, "bader_charge_e": 0.0, "bader_charges_e": {"Rh1": 0.01, "F2": -0.81, "P3": 2.42, "F4": -0.81, "F5": -0.81}, "work_function_eV": {"the_layer_alone": 5.28, "with_it": 5.12}, "wavenumbers_cm-1": "35i 55 73 81 147 176 177 187 197 340 362 491 778 784 797", "structure_Å": "Rh1 0.00 0.00 2.33; F2 -2.85 -0.93 3.04; P3 -2.55 -2.24 2.19; F4 -1.29 -2.71 3.04; F5 -3.60 -3.15 2.95; Rh(s) -1.17 0.14 -0.15; Rh(s) 1.57 0.19 -0.12; P(l) -1.20 1.71 1.55; P(l) 1.49 -1.39 1.52; Rh(s) -2.49 -2.19 0.03"}}, "notes_on_the_results": {"doubts": ["Rh* moves an atom of the slab or the layer by 0.84 Å, so it doesn't simply lie on the face as that was cut."]}, "run_times": ["a search for a fragment's layers with the learned potential PET-MAD (88 atoms): 3,416 s on 16 vCPUs (AMD EPYC).", "anneals by molecular dynamics, and relaxations with a learned potential, and not DFT (70 atoms): 91 s on one shared H100.", "relaxations with a learned potential, and not DFT (70 atoms): 1 s on one shared H100.", "rev-vdW-DF2 relaxation of a slab in our DFT code, 5 runs (70 atoms): 37 to 114 s each on 16 vCPUs (AMD EPYC, Intel Xeon).", "rev-vdW-DF2 single point on a slab in our DFT code, with a search for lower electronic states, 4 runs (70 to 75 atoms): 22 to 628 s each on 16 vCPUs (AMD EPYC, Intel Xeon).", "a search for a fragment's poses with the learned potential PET-MAD (75 atoms): 529 s on 16 vCPUs (AMD EPYC).", "a search for a step's saddles with the learned potential PET-MAD (75 atoms): 1,466 s on 16 vCPUs (AMD EPYC).", "rev-vdW-DF2 search for a saddle and its ends in our DFT code, with the learned potential PET-MAD choosing the steps (75 atoms): 2,344 s on 16 vCPUs (Intel Xeon).", "r²SCAN+rVV10 single point on a slab in our DFT code, with a search for lower electronic states, 2 runs (70 to 75 atoms): 189 to 192 s each on 16 vCPUs (AMD EPYC, Intel Xeon).", "optB88-vdW single point on a slab in our DFT code, with a search for lower electronic states, 2 runs (70 to 75 atoms): 49 to 55 s each on 16 vCPUs (AMD EPYC).", "RPBE single point on a slab in our DFT code, with a search for lower electronic states, 2 runs (70 to 75 atoms): 43 to 65 s each on 16 vCPUs (AMD EPYC).", "rev-vdW-DF2 force constants of an adsorbate by finite differences in our DFT code (75 atoms): 471 s on 16 vCPUs (AMD EPYC)."]}